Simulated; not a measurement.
{"formula": "PrBi2O4I", "space_group": "P4/mmm", "property": "electric field gradients and quadrupole couplings", "method": {"name": "r²SCAN", "program": "our DFT code", "known_error": "In our tests on 74 crystals, 83 quadrupole couplings of various elements lay typically 10% from the measured ones, and within 25% four times in five, though small ones can be far off."}, "notes": ["The gradients are for atoms at rest. Vzz is the tensor's principal value of largest size. A coupling is the size of eQVzz/h, for the isotope's tabulated quadrupole moment Q (Stone, IAEA, INDC(NDS)-0833, 2021, and for Bi arXiv:2503.19488). The gradients are calculated with harder PAW data than usual, which can change the gradients at elements other than Bi by about a tenth.", "Spin–orbit coupling is left out, which can move the gradients at and beside Bi and I. In our tests it moved some heavy elements' by next to nothing, and Bi's in Bi₂Se₃ by over half.", "Any hyperfine field from the 4f moments of Pr is left out.", "The remaining notes are on the crystal's structure and ground state.", "Pr is calculated as trivalent, with its 4f electrons held in the core, so their moment and levels are left out. Its PAW file is pslibrary's, regenerated with an added f projector that was set by agreement with VASP.", "Pr's filled 4f level can really lie above the anions' bands, and narrow the gap greatly.", "The gap in r²SCAN is typically 20 to 30% too narrow, by our tests.", "With spin–orbit coupling a gap in r²SCAN is usually too narrow, so it needn't be nearer the real one than the gap without.", "The ground state's values with spin–orbit coupling are our DFT code's without it, plus the changes that VASP finds in r²SCAN, since our DFT code can't add it with our PAW files that hold 4f electrons in the core."], "caution": "Some of these results are doubtful; see the notes after them.", "structure": {"cell": {"a": 3.993, "c": 9.766}, "sites": [["Pr", "1a", 0, 0, 0], ["Bi", "2h", 0.5, 0.5, 0.2598], ["O", "4i", 0, 0.5, 0.1519], ["I", "1b", 0, 0, 0.5]], "relaxed_in": "r²SCAN", "starting_structure": "a measured one from the Crystallography Open Database"}, "values": {"sites": {"Pr": {"Vzz_1e21_V_per_m2": null}, "Bi": {"Vzz_1e21_V_per_m2": -17.0, "asymmetry": 0.0, "Vzz_axis": "along c", "isotope": "209Bi", "quadrupole_coupling_size_MHz": 174, "highest_NQR_line_MHz": 29.0}, "O": {"Vzz_1e21_V_per_m2": 7.68, "asymmetry": 0.81, "isotope": "17O", "quadrupole_coupling_size_MHz": 4.75, "highest_NQR_line_MHz": 1.3}, "I": {"Vzz_1e21_V_per_m2": 8.63, "asymmetry": 0.0, "isotope": "127I", "quadrupole_coupling_size_MHz": 143, "highest_NQR_line_MHz": 43.0}}}, "ground_state": {"method": "r²SCAN", "program": "our DFT code", "energy_above_hull_meV_per_atom": 0, "magnetic_order_without_4f_moments": "none"}, "notes_on_the_results": {"notes": ["In 10²¹ V/m², Vzz comes out as −8.21 (asymmetry 0.00) at Pr. That isn't given as a value, since the 4f electrons are frozen as a round shell, which leaves out their own gradient.", "By Löwdin's projections, Bi's p orbital along the axis of Vzz holds 0.67 electrons, and the two across it 0.55 each on average. These counts move charge from anions to cations, so they compare only between sites with like neighbours, and to about 0.03 electron. In our tests an imbalance of under 0.2 electron followed the gradient poorly.", "Where the asymmetry is near 1, Vzz's sign and axis say little.", "The remaining notes are on the crystal's structure and ground state.", "The ground state's band edges weren't searched for again with spin–orbit coupling, so its gap with that may be too wide."]}, "run_times": {"this_property": ["Our DFT code, r²SCAN single point with electric field gradients (8 atoms, 256 k-points, 800 eV cutoff): 20 s on 4 vCPUs (AMD EPYC).", "Our DFT code, r²SCAN single point (8 atoms, 256 k-points): 9 s on 4 vCPUs (AMD EPYC).", "Together these used 1.9 vCPU-minutes."]}}